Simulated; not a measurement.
{"formula": "Cr2VO6", "space_group": "P4_2/mnm", "property": "magnetic moments under pressure", "method": {"name": "r²SCAN+U (U = 1 eV on Cr and 1 eV on V), from cells of slightly less and more volume with the shape and atoms relaxed, at 0 K", "program": "dft", "known_error": "In our tests of r²SCAN on three strongly magnetic metals, the net moment's fall with pressure was within 12% of the measured one in two of them, but three times too small in YFe₂, and in 29 crystals whose d ln m/d ln V was 1 or more, another meta-GGA found no magnetic order in half, and typically differed by a factor of two in the rest."}, "notes": ["The remaining notes are on the crystal's structure and ground state.", "r²SCAN+U can choose the wrong magnetic order, or give one to a crystal that really has none."], "caution": "The crystal's structure or ground state is in some doubt; see the notes after the results.", "structure": {"cell": {"a": 4.471, "c": 8.674}, "sites": [["Cr", "4e", 0, 0, 0.334], ["V", "2a", 0, 0, 0], ["O", "4f", 0.3019, 0.3019, 0], ["O", "8j", 0.3046, 0.3046, 0.3392]], "relaxed_in": "r²SCAN+U (U = 1 eV on Cr and 1 eV on V)", "starting_structure": "a calculated one from the Materials Project"}, "values": {"log_moment_slope_with_log_volume": 0.82, "hydrostatic_bulk_modulus_GPa": 234}, "ground_state": {"method": "r²SCAN+U", "program": "dft", "energy_above_hull_meV_per_atom": 39, "magnetic_order": "ferromagnetic"}, "notes_on_the_results": {"notes": ["With 2% less and more volume (steps of 0.02 in ln V), and the shape and atoms relaxed, in the same magnetic order, the pressure changes by +4.93 and −4.43 GPa, which is a bulk modulus of 234 GPa. Each 1% of volume changes a by 0.39% and c by 0.23%.", "The integral of the spin density's size, which is 0.71 μB per atom, changes by −1.59% when squeezed and by +1.68% when stretched, so d ln m/d ln V is 0.82. The net moment doesn't change.", "The remaining notes are on the crystal's structure and ground state.", "The crystal comes out as a metal with its U, which suits insulators: a U favours moments, and an order of charges or orbitals that would open a gap can be missed."]}, "run_times": {"this_property": ["r²SCAN+U relaxation in a fixed cell, 5 runs (18 atoms, 512 k-points, spin-polarised): from 28 s (3 steps) to 50 s (4 steps) on 16 vCPUs (Intel Xeon), summing to 3.0 min."]}}